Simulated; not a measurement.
{"formula": "HfNiB3", "space_group": "Cmcm", "property": "magnetic ground state among collinear orders", "method": {"name": "r²SCAN", "program": "dft", "known_error": "On metals of V to Ni other than oxides and halides in our tests, it told rightly whether a magnet has a net moment or is an antiferromagnet in 82 of 96, made strong magnets' net moments 14% too large on average, and gave moments to 13 of 22 that have no magnetic order. Its competing phases and elements may have used any of our builds. Put on one zero, their energies agreed within 0.13 meV per atom in nine of ten, but about one magnetic run in fifty ended in another state."}, "notes": ["The moments are spins alone, and a site's is that within a sphere whose radius is about 0.4 of its atom's shortest bond.", "The values with spin–orbit coupling rest on a further run, with no atom moved and the spins started along c. All the others leave it out.", "Plain r²SCAN's moments in the antiferromagnetic metals that we tested were about right where the measured ones are large, but 1 to 2 μB too high where those are about 2 μB or less. Plain r²SCAN also gives moments, small or large, to many metals that have no magnetic order."], "caution": "Some of these results are doubtful; see the notes after them.", "values": {"magnetic_order": "antiferromagnetic", "kind_of_order_is_decided_in_this_method": false, "net_moment_μB_per_formula_unit": 0.0, "site_moments_μB": {"Ni": [0.29, -0.29]}, "with_spin_orbit": {"sizes_of_spin_moments_μB": {"Ni": 0.29}}, "without_it_on_the_same_k_points": {"sizes_of_spin_moments_μB": {"Ni": 0.29}}, "list_of_orders": [{"order": "parallel spins", "energy_meV_per_magnetic_atom": 0}, {"order": "the ground state's order (spins opposed in all of the Ni–Ni pairs at 7.60 Å)", "energy_meV_per_magnetic_atom": 0.2}, {"order": "no moments", "energy_meV_per_magnetic_atom": 13.2}]}, "structure": {"cell": {"a": 3.347, "b": 17.904, "c": 3.09}, "sites": [["Hf", "4c", 0, 0.0778, 0.25], ["Ni", "4c", 0, 0.7922, 0.25], ["B", "4c", 0, 0.3705, 0.25], ["B", "4c", 0, 0.475, 0.25], ["B", "4c", 0, 0.6787, 0.25]], "relaxed_in": "r²SCAN", "starting_structure": "a calculated one from the Alexandria database"}, "ground_state": {"method": "r²SCAN", "program": "dft", "energy_above_hull_meV_per_atom": 97}, "notes_on_the_results": {"notes": ["By their coarse meshes of k-points, the list's energies can be several meV off.", "The magnetic order is undecided, since the lowest states are too close to rank with confidence. One of them has a net moment of 0.4 μB per formula unit, and the values are for another. Spins are parallel out to 7.37 Å, and opposed in all of the Ni–Ni pairs at 7.60 Å and in none at 8.05 Å. The spins form (010) layers 1.5 to 7.4 Å apart, two up and two down. DFT often gives a metal weak moments that the real one lacks, so this one's may not be real.", "This is the lowest state found from ten collinear starts. The list's distances and energies, per Ni, are from rougher runs with fewer k-points, on the structure relaxed from parallel spins. With the full k-points, and relaxed only where that promised a gain, this state lies 0.5 meV per Ni below parallel spins. Relaxing this order promised next to no gain, so its structure is the one to which the parallel start relaxed."]}}